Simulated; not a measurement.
{"formula": "Nd3Ga3Ge2O10S3", "space_group": "P-62c", "property": "a lanthanide's 4f levels, the gap with them, and whether a valence holds", "method": {"name": "r²SCAN+U on the 4f shell, starting from the crystal as relaxed in r²SCAN", "program": "our DFT code", "settings": {"U": 5, "valence": 3}, "run_in": "r²SCAN+U, with Nd³⁺ and U = 5 eV", "in_general": "The crystal is recalculated, unmoved, with U on the 4f electrons, their spins usually parallel, without spin–orbit coupling or multiplets. Gaps are mostly too narrow: at U = 5 eV, EuO gets 0.3 eV in its measured cell, against 0.9 measured (Steeneken, arXiv:1203.6771), and less if relaxed without U. Trivalent ions' 4f levels lie too low against anions' states (empty ones by 1.5–2.5 eV in four oxides), widening Ce³⁺'s gaps. Our DFT code or VASP gives the states and their weights on the 4f shell, and our own scripts steer the shell to its valence and read the levels from those weights.", "caveats": ["This method tends to put a trivalent ion's 4f levels too low against an anion's states. At U = 5 eV, measured gaps put that error at 1.5 to 2.5 eV for the empty levels of four oxides. Filled levels seem at least as far off, and the error may be different beside other anions.", "The U of 5 eV was chosen here among published values, partly by the measured gaps of the lanthanides' sesquioxides, which may have included this crystal.", "The starting structure is from Yan et al., Dalton Transactions, 2025, doi:10.1039/d5dt01100k, with one misprinted coordinate corrected.", "Our PAW files hold the 4f electrons of Nd in the core, as those of a trivalent ion, so its 4f moments and levels are left out unless a method treats that shell by name."]}, "notes": ["Which orbitals are filled was chosen by a search in PBEsol+U, which doesn't prove that no filling is lower."], "structure": {"cell": {"a": 10.06, "c": 7.357}, "sites": [["Nd", "6h", 0.0305, 0.3857, 0.25], ["Ga", "6g", 0.8096, 0, 0], ["Ge", "4f", "1/3", "2/3", 0.0065], ["O", "2c", "1/3", "2/3", 0.25], ["O", "6g", 0.1778, 0, 0], ["O", "12i", 0.159, 0.5034, 0.5371], ["S", "6h", 0.0203, 0.6917, 0.25]], "relaxed_in": "r²SCAN", "starting_structure": "a measured one, from a paper's table"}, "values": {"band_gap_with_the_4f_electrons_by_r²SCAN+U_in_eV": 3.73, "position_of_the_highest_filled_4f_level_by_r²SCAN+U_in_eV": -3.0, "position_of_the_lowest_empty_4f_level_by_r²SCAN+U_in_eV": 4.1, "whether_the_4f_shell_keeps_its_valence_in_r²SCAN+U": true}, "notes_on_the_results": {"notes": ["4f levels: our DFT code calculated the crystal again in r²SCAN+U, with U − J = 5 eV on Nd's 4f electrons, which are in the valence, without spin–orbit coupling and without moving an atom. It started Nd as Nd³⁺, 4f³, with all 4f spins parallel.", "The shell keeps that count. Its empty orbitals take 0.14 electrons more, by mixing with the neighbours' states.", "The highest filled 4f level is centred 3.0 eV below the top of the filled states that are less than half 4f, and the lowest empty one 4.1 eV above that top. This method tends to put a trivalent ion's 4f levels too low against an anion's states. At U = 5 eV, measured gaps put that error at 1.5 to 2.5 eV for the empty levels of four oxides. Filled levels seem at least as far off, and the error may be different beside other anions.", "Band gap with the 4f electrons: 3.73 eV, from states that are 1% 4f to states that are 10% 4f.", "The spin moment on Nd is 2.90 μB, and the net spin moment 9.00 μB per formula unit. By Hund's rules the free ion has an orbital moment too, which is left out here, and which opposes the spin, for J = 9/2 and gJ = 3.27 μB."]}, "run_times": {"this_calculation": ["Our DFT code, r²SCAN+U ground state and band edges, after a search of 4f occupations in PBEsol+U (42 atoms, 12 k-points, spin-polarised): 12 min on 32 vCPUs (Intel Xeon)."]}}